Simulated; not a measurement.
{"formula": "K2AgIn3Se6", "space_group": "C2/c", "property": "relaxed structure and ground state", "method": {"name": "r²SCAN+rVV10", "program": "dft", "in_general": "The crystal is relaxed with density functional theory in a plane-wave PAW code, using r²SCAN+rVV10, with spin. That is r²SCAN, a meta-GGA functional, with the nonlocal rVV10 term for dispersion forces. DFT starts from a learned potential's guess (PET-MAD or PET-OMat) where that lies near the starting structure, and from the starting structure too where the guess goes far. A few collinear magnetic orders are tried wherever a moment survives, and the relaxation keeps the starting symmetry unless such an order lowers it. All this is at 0 K, for perfectly ordered crystals, without zero-point energy, spin–orbit coupling or a Hubbard U."}, "values": {"volume_Å3_per_atom": 29.87, "density_g_per_cm3": 4.65, "formation_energy_eV_per_atom": -0.908, "cohesive_energy_eV_per_atom": 3.34, "band_gap_eV": 1.58, "least_direct_gap_eV": 1.58, "magnetic_order": "none"}, "structure": {"cell": {"a": 11.674, "b": 11.668, "c": 21.268, "beta": 98.1}, "sites": [["K", "8f", 0.07, 0.1775, 0.0837], ["K", "8f", 0.1545, 0.4504, 0.4163], ["Ag", "4e", 0, 0.0628, 0.25], ["Ag", "4e", 0, 0.5667, 0.25], ["In", "8f", 0.0355, 0.1845, 0.8901], ["In", "8f", 0.2132, 0.4364, 0.6107], ["In", "8f", 0.247, 0.186, 0.75], ["Se", "8f", 0.046, 0.3345, 0.5375], ["Se", "8f", 0.0995, 0.4258, 0.1743], ["Se", "8f", 0.118, 0.0531, 0.6736], ["Se", "8f", 0.1396, 0.2018, 0.3262], ["Se", "8f", 0.1565, 0.0363, 0.9628], ["Se", "8f", 0.1563, 0.317, 0.8267]], "relaxed_in": "r²SCAN+rVV10", "starting_structure": "a calculated one from the Materials Project", "before_relaxation": {"space_group": "C2/c", "cell": {"a": 11.748, "b": 11.724, "c": 21.384, "beta": 98.1}, "sites": [["K", "8f", 0.0699, 0.1773, 0.0831], ["K", "8f", 0.1549, 0.4498, 0.4168], ["Ag", "4e", 0, 0.0625, 0.25], ["Ag", "4e", 0, 0.5653, 0.25], ["In", "8f", 0.0351, 0.1862, 0.8886], ["In", "8f", 0.2146, 0.4369, 0.6117], ["In", "8f", 0.2471, 0.186, 0.75], ["Se", "8f", 0.0483, 0.334, 0.5393], ["Se", "8f", 0.1006, 0.4261, 0.1748], ["Se", "8f", 0.1171, 0.0544, 0.6744], ["Se", "8f", 0.1397, 0.201, 0.3254], ["Se", "8f", 0.1564, 0.0385, 0.9609], ["Se", "8f", 0.1556, 0.3175, 0.8257]]}}, "notes_on_the_results": {"notes": ["Relaxed K₂AgIn₃Se₆: space group C2/c, 48 atoms in the primitive cell, 29.87 Å³ per atom, 4.65 g/cm³", "Neighbours: K1 and K2 have 7 Se at 3.29 to 3.67 Å. Ag1 and Ag2 have 4 Se at 2.64 to 2.68 Å [AgSe₄ tetrahedron, angles 104 to 118°]. In1, In2 and In3 have 4 Se at 2.57 to 2.61 Å [InSe₄ tetrahedron, angles 100 to 120°]. Se1 and Se5 have 2 In at 2.60 to 2.61 Å (105° apart) and 3 K at 3.29 to 3.67 Å. Se2, Se3, Se4 and Se6 have 2 In at 2.57 to 2.59 Å, 1 Ag at 2.64 to 2.68 Å and 2 K at 3.30 to 3.49 Å. The shortest K–Ag distance is 3.97 Å.", "Formation energy: −0.908 eV per atom, from bcc K (space group Im-3m), fcc Ag (space group Fm-3m), fcc In (space group Fm-3m) and trigonal Se (space group P3_121).", "Magnetism: no moments survive from a start with parallel spins.", "Band gap (r²SCAN+rVV10): 1.58 eV, direct, at Γ."]}, "run_times": {"this_calculation": ["The learned potential PET-MAD, first guess at the structure, which DFT may not use (48 atoms): 10 s on 4 vCPUs (AMD EPYC).", "r²SCAN+rVV10 single point, 2 runs (48 atoms): 36 s (36 k-points) and 68 s (9 k-points, spin-polarised) on 16 vCPUs.", "r²SCAN+rVV10 relaxation (48 atoms, 9 k-points, 6 steps): 25 s on 16 vCPUs (AMD EPYC).", "r²SCAN+rVV10 single point with band energies, 2 runs (48 atoms, 9 k-points): 27 s (bands at 5 k-points) and 38 s (bands at 40 k-points) on 16 vCPUs (AMD EPYC).", "Together these used 52 vCPU-minutes."]}}